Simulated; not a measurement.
{"formula": "C6H6CaCl2N2O", "space_group": "Pc", "property": "electronic permittivity and Born charges", "method": {"name": "HSE06 perturbation theory, with the ions held, on the structure from r²SCAN+rVV10", "program": "dft", "known_error": "In our tests of HSE06 on 19 crystals without moments, the electronic permittivity was typically 2% from the measured one, and at worst 35% too low, but no tested crystal was molecular or hydrogen-bonded."}, "notes": ["The indices and the reflectance, at normal incidence, hold well below the gap and above the vibrations, and the polarisability is by Clausius and Mossotti's relation. A single permittivity is a mean over directions, and the single index and the reflectance follow from the mean electronic permittivity. The principal indices are listed lowest first, and the birefringence is their spread.", "Tensors have x along a and y in the plane of a and b, and a Born tensor is that of the atom at its site's listed position, with a row for each direction of the field. An element's sites are numbered in the structure's order.", "The structure's stability wasn't tested in HSE06.", "The remaining notes are on the crystal's structure and ground state.", "The gap in r²SCAN+rVV10 is typically 20 to 30% too narrow, by our tests."], "structure": {"cell": {"a": 3.883, "b": 8.152, "c": 14.905, "beta": 98.07}, "sites": [["Ca", "2a", 0.004, 0.073, -0.0036], ["C", "2a", -0.0424, 0.4516, 0.3148], ["C", "2a", 0.0192, 0.2203, 0.7849], ["C", "2a", 0.0512, 0.4973, 0.7328], ["C", "2a", 0.0762, 0.3296, 0.7166], ["C", "2a", 0.152, 0.2593, 0.6295], ["C", "2a", 0.9078, 0.4307, 0.8789], ["O", "2a", 0.0848, 0.1125, 0.6121], ["N", "2a", 0.2874, 0.3566, 0.5717], ["N", "2a", 0.9439, 0.2692, 0.8654], ["H", "2a", 0.0411, 0.0894, 0.7742], ["H", "2a", 0.0942, 0.4123, 0.1823], ["H", "2a", 0.3587, 0.4747, 0.5855], ["H", "2a", 0.3495, 0.304, 0.5141], ["H", "2a", 0.8371, 0.4655, 0.9442], ["H", "2a", 0.9245, 0.3229, 0.3291], ["Cl", "2a", 0.4656, 0.1037, 0.4114], ["Cl", "2a", 0.5446, 0.2603, 0.0727]], "relaxed_in": "r²SCAN+rVV10", "starting_structure": "a measured one from the Crystallography Open Database"}, "values": {"electronic_permittivity": 2.59, "refractive_index": 1.61, "principal_refractive_indices": [1.487, 1.645, 1.687], "birefringence": 0.2, "reflectance_below_the_gap": 0.054, "electronic_polarisability_Å3_per_formula_unit": 19.3, "electronic_permittivity_tensor": [[2.33, 0, -0.25], [0, 2.7, 0], [-0.25, 0, 2.73]], "born_charges_e": [{"site": "Ca", "mean": 2.38, "tensor": [[2.42, 0.04, -0.02], [0, 2.56, -0.34], [0.01, -0.34, 2.18]]}, {"site": "C1", "mean": -0.26, "tensor": [[-0.24, 0.09, 0.22], [0.03, 0.07, -0.02], [0.19, -0.25, -0.62]]}, {"site": "C2", "mean": 0.23, "tensor": [[0.13, -0.01, -0.07], [0.05, 0.27, -0.16], [-0.16, -0.04, 0.28]]}, {"site": "C3", "mean": 0.16, "tensor": [[-0.01, -0.11, -0.14], [0.03, 0.21, -0.04], [-0.09, 0.2, 0.29]]}, {"site": "C4", "mean": -0.38, "tensor": [[-0.11, 0.12, 0.19], [-0.02, -0.47, -0.03], [0.22, -0.26, -0.57]]}, {"site": "C5", "mean": 1.76, "tensor": [[1.0, 0.54, -0.81], [0.54, 2.2, 0.06], [-0.78, 0.36, 2.08]]}, {"site": "C6", "mean": 0.26, "tensor": [[0.11, 0.09, -0.18], [-0.1, 0.29, 0.13], [-0.16, -0.35, 0.37]]}, {"site": "O", "mean": -1.45, "tensor": [[-0.74, -0.32, 0.08], [-0.21, -2.26, -0.86], [0.18, -0.69, -1.35]]}, {"site": "N1", "mean": -1.18, "tensor": [[-0.92, -0.31, 0.53], [-0.33, -1.26, 0.44], [0.31, 0.29, -1.37]]}, {"site": "N2", "mean": -0.69, "tensor": [[-0.47, -0.02, 0.11], [0.04, -0.78, 0.15], [0.13, 0.23, -0.83]]}, {"site": "H1", "mean": 0.15, "tensor": [[0.14, 0, 0.02], [-0.01, 0.1, -0.04], [0.02, -0.04, 0.2]]}, {"site": "H2", "mean": 0.16, "tensor": [[0.21, 0.01, 0.02], [0.01, 0.15, 0.04], [0.01, 0.03, 0.13]]}, {"site": "H3", "mean": 0.5, "tensor": [[0.38, 0.24, 0.04], [0.16, 0.84, -0.12], [0.04, -0.26, 0.29]]}, {"site": "H4", "mean": 0.48, "tensor": [[0.35, -0.2, -0.16], [-0.18, 0.43, 0.24], [-0.08, 0.25, 0.64]]}, {"site": "H5", "mean": 0.11, "tensor": [[0.13, 0.04, 0.03], [0.06, 0.13, -0.06], [0.06, -0.02, 0.07]]}, {"site": "H6", "mean": 0.16, "tensor": [[0.21, -0.01, 0.01], [-0.01, 0.14, -0.06], [0.03, -0.04, 0.14]]}, {"site": "Cl1", "mean": -1.17, "tensor": [[-1.29, 0.08, 0.05], [0.03, -1.25, 0.05], [0.04, -0.01, -0.97]]}, {"site": "Cl2", "mean": -1.21, "tensor": [[-1.31, 0.1, 0.07], [0.08, -1.34, -0.34], [0.03, -0.29, -0.97]]}]}, "ground_state": {"method": "r²SCAN+rVV10", "program": "dft", "energy_above_hull_meV_per_atom": 167, "magnetic_order": "none"}, "notes_on_the_results": {"notes": ["Light that passes straight through the layers has indices of 1.487 and 1.687, which differ by 0.200."]}, "run_times": {"this_property": ["HSE06 single point (36 atoms, 6 k-points): 10 s on 16 vCPUs (AMD EPYC).", "HSE06 DFPT permittivity and Born charges with their ground state (36 atoms, 6 k-points, further k-points of its own for the field's response): 2.7 min on 16 vCPUs (Intel Xeon).", "Together these used 46 vCPU-minutes."]}}